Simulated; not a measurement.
{"formula": "C6H4N6", "space_group": "P2_1/c", "property": "relaxed structure and formation energy", "method": {"name": "r²SCAN+rVV10", "program": "dft", "known_error": "On molecular and organic crystals with hydrogen in our tests, none with a Hubbard U, it put 14 formation energies 0.1 eV per atom below their measured enthalpies, and made volumes 5% too small, on average. Its competing phases and elements may have used any of our builds. Put on one zero, their energies agreed within 0.13 meV per atom in nine of ten, but about one magnetic run in fifty ended in another state."}, "notes": ["The hull is built from a list of measured and predicted phases of these elements, in the same method. Most of those were relaxed by a learned potential and then loosely by DFT, which in a few left the potential's cell as it was.", "The formation energy leaves out zero-point energy, which matters with so much hydrogen.", "The cohesive energy is relative to free atoms, and not to free molecules.", "An organic compound can lie far above the hull and still keep, since its bonds change only over high barriers.", "The groups are judged by their atoms' distances, and leave out bonds to metals.", "A label such as C1 counts that element's sites, in the structure's order.", "The formation energy is relative to graphite, H₂ molecules and N₂ molecules.", "Our list of phases has no other structure of this formula, so none was compared.", "In a crystal of molecules, the gap in r²SCAN+rVV10 was typically 35 to 45% narrower than by G₀W₀ in our tests."], "values": {"formation_energy_eV_per_atom": 0.294, "energy_above_hull_meV_per_atom": 444, "cohesive_energy_eV_per_atom": 4.98, "band_gap_eV": 3.08, "gap_is_direct": true, "least_direct_gap_eV": 3.08, "density_g_per_cm3": 1.56, "volume_Å3_per_atom": 10.64, "magnetic_order": "none", "covalent_groups_of_non_metals_per_formula_unit": {"C6H4N6": 1}, "dimensions_of_bonding": 0, "is_polar": false, "nearest_neighbours_Å": {"C–H": 1.08, "N–N": 1.13, "C–C": 1.39}, "neighbours": {"C1, C2, C4 and C6": "1 H at 1.08 Å and 2 C at 1.39 Å (C–C–C 120 to 121°)", "C3 and C5": "2 C at 1.39 to 1.40 Å and 1 N at 1.41 Å", "H1, H2, H3 and H4": "1 C at 1.08 Å", "N1 and N5": "2 N at 1.13 to 1.23 Å (172 to 173° apart)", "N2 and N6": "1 N at 1.13 Å", "N3 and N4": "1 N at 1.22 to 1.23 Å and 1 C at 1.41 Å (N–N–C 117 to 119°)"}, "lowest_mixture_of_other_formulas": [{"formula": "C3H6N6", "space_group": "P2_1/c", "share_of_atoms": 0.625, "formation_energy_eV_per_atom": -0.23}, {"formula": "C", "share_of_atoms": 0.25}, {"formula": "N2", "space_group": "P4_2/mnm", "share_of_atoms": 0.125, "formation_energy_eV_per_atom": -0.047, "structure_is_from": "the Materials Project"}], "energy_above_that_mixture_meV_per_atom": 444}, "measured": ["The calculation began from the structure of COD 7703337 (doi:10.1039/c9dt04517a).", "Measured: volume 11.14 Å³/atom (100 K, diffraction)."], "structure": {"cell": {"a": 6.686, "b": 19.95, "c": 5.15, "beta": 97.53}, "sites": [["C", "4e", 0.0117, 0.1789, 0.2459], ["C", "4e", 0.0179, 0.5886, 0.8501], ["C", "4e", 0.1507, 0.0868, 0.5172], ["C", "4e", 0.156, 0.68, 0.1212], ["C", "4e", 0.1653, 0.1325, 0.3131], ["C", "4e", 0.1709, 0.6347, 0.9189], ["H", "4e", 0.0242, 0.2141, 0.0886], ["H", "4e", 0.0298, 0.5535, 0.692], ["H", "4e", 0.2746, 0.7164, 0.1754], ["H", "4e", 0.3023, 0.6345, 0.8164], ["N", "4e", 0.3009, 0.0022, 0.7566], ["N", "4e", 0.3067, 0.5371, 0.4158], ["N", "4e", 0.3137, 0.0423, 0.5788], ["N", "4e", 0.3393, 0.1278, 0.1871], ["N", "4e", 0.3647, 0.169, 0.018], ["N", "4e", 0.4092, 0.2031, 0.859]], "relaxed_in": "r²SCAN+rVV10", "before_relaxation": {"source": "a measured one from the Crystallography Open Database", "space_group": "P2_1/c", "cell": {"a": 6.739, "b": 20.324, "c": 5.231, "beta": 95.7}, "sites": [["C", "4e", 0.0149, 0.1778, 0.2465], ["C", "4e", 0.0155, 0.5887, 0.8562], ["C", "4e", 0.1532, 0.0882, 0.5109], ["C", "4e", 0.1533, 0.6777, 0.1195], ["C", "4e", 0.1677, 0.1328, 0.31], ["C", "4e", 0.1682, 0.633, 0.9214], ["H", "4e", 0.0256, 0.2086, 0.1118], ["H", "4e", 0.0259, 0.5584, 0.7197], ["H", "4e", 0.258, 0.7082, 0.1634], ["H", "4e", 0.2834, 0.6328, 0.8306], ["N", "4e", 0.3016, 0.0055, 0.7454], ["N", "4e", 0.3033, 0.5324, 0.4033], ["N", "4e", 0.3187, 0.0451, 0.5665], ["N", "4e", 0.3438, 0.1286, 0.1816], ["N", "4e", 0.3657, 0.1703, 0.0133], ["N", "4e", 0.4063, 0.2045, 0.856]]}}, "notes_on_the_results": {"notes": ["DFT reaches this structure both by itself and after a learned potential has taken the relaxation's first steps. No distortion of lower symmetry was looked for, except any that an order of spins or orbitals brings, so the crystal may be unstable against one.", "The strongest bonds, judged by their lengths, form separate C₆H₄N₆ groups, and the shortest contact between those is H–N at 2.50 Å. Between atoms other than H it is N–N at 3.01 Å.", "No moments survive from a start with parallel spins.", "The band gap is direct, at Γ."]}, "run_times": {"relaxation_and_ground_state": ["The learned potential PET-MAD, first guess at the structure, which DFT may not use (64 atoms): 33 s on 4 vCPUs (Intel Xeon).", "r²SCAN+rVV10 single point, 2 runs (64 atoms, spin-polarised): 18 s (12 k-points) and 20 s (16 k-points) on 16 vCPUs (Intel Xeon).", "r²SCAN+rVV10 relaxation, 5 runs (64 atoms): from 14 s (16 k-points, 2 steps) to 32 s (12 k-points, 9 steps) on 16 vCPUs, summing to 2.1 min.", "r²SCAN+rVV10 single point with band energies, 2 runs (64 atoms, 16 k-points): 23 s (bands at 5 k-points) and 50 s (bands at 51 k-points) on 16 vCPUs (Intel Xeon).", "Together these used 65 vCPU-minutes."]}}